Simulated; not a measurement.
{"formula": "Cs2SnO2", "space_group": "P2_12_12_1", "property": "spin–orbit splittings at the band edges", "method": {"name": "r²SCAN with spin–orbit coupling", "program": "dft", "known_error": "In our tests on 11 semiconductors with no atom heavier than tellurium, r²SCAN's split-off energies were typically 5% under the measured ones (in Carrier and Wei, arXiv:cond-mat/0403409), while its gaps are usually too narrow, and its spin splittings have had only one test against measurement (Sakano et al., arXiv:1205.3005)."}, "notes": ["The bands, and so the gap, were made self-consistent with spin–orbit coupling, with no atom moved.", "Coordinates of k are in the reciprocal axes of the conventional cell.", "The remaining notes are on the crystal's structure and ground state.", "The gap in r²SCAN+rVV10 is typically 20 to 30% too narrow, by our tests."], "structure": {"cell": {"a": 5.919, "b": 7.734, "c": 11.695}, "sites": [["Cs", "4a", 0.0064, 0.1445, 0.2392], ["Cs", "4a", 0.0095, 0.6047, 0.5874], ["Sn", "4a", 0.0027, 0.1153, 0.5583], ["O", "4a", 0.0185, 0.9239, 0.4437], ["O", "4a", 0.1682, 0.7923, 0.0444]], "relaxed_in": "r²SCAN+rVV10", "starting_structure": "a guess, made by putting other elements into another crystal's structure, and relaxing or resizing it with learned potentials"}, "values": {"r²SCAN_gap_without_the_coupling_eV": 2.38, "r²SCAN_gap_with_the_coupling_eV": 2.35, "valence_top_at": "Γ", "conduction_bottom_at": "near k = (0, 0, 0.17)", "valence_spin_splitting_meV": 0, "valence_spin_splitting_coefficient_α_eV_Å": 0.06, "conduction_spin_splitting_meV": 58, "conduction_spin_splitting_coefficient_α_eV_Å": 0.44}, "ground_state": {"method": "r²SCAN+rVV10", "program": "dft", "energy_above_hull_meV_per_atom": 0, "magnetic_order": "none"}, "notes_on_the_results": {"notes": ["Without the coupling, neither edge is a threefold level that lies clear of the other bands, so no split-off energy is given.", "Spins at the valence edge: the band's two branches lie within 1 meV of each other. Near Γ they part by 2αk, with a linear coefficient α of 0.06 eV Å along [1 0 0], under 0.05 along [0 1 0], and next to nothing at right angles to both. The spins keep mostly to one axis, along [1 0 0]. Their component along it makes up 90% of their squared length, with each direction of k weighted by its splitting squared. Rashba's pattern makes up 0% of the spins' squared length, with the same weights.", "Spins at the conduction edge: the band's two branches lie 58 meV apart. The edge lies 0.090 Å⁻¹ from Γ, where time reversal makes them meet, and 20 meV lower than the band there. Near Γ they part by 2αk, with a linear coefficient α of 0.44 eV Å along [0 0 1] and next to nothing across it. The spins keep mostly to one axis, along [0 0 1]. Their component along it makes up 100% of their squared length, with each direction of k weighted by its splitting squared. Rashba's pattern makes up 0% of the spins' squared length, with the same weights."]}, "run_times": {"this_property": ["r²SCAN single point, 2 runs (20 atoms): 19 s (16 k-points) and 55 s (80 k-points) on 4 vCPUs (Intel Xeon).", "r²SCAN single point with band energies (20 atoms, 16 k-points, bands at 58 k-points): 16 s on 16 vCPUs (AMD EPYC).", "r²SCAN single point with band energies, 2 runs (20 atoms, 16 k-points): 37 s (bands at 8 k-points) and 41 s (bands at 12 k-points) on 4 vCPUs (Intel Xeon).", "r²SCAN+SOC single point with band energies (20 atoms, 16 k-points, with a search for the band edges over many further k-points): 82 s on 16 vCPUs (AMD EPYC).", "Together these used 36 vCPU-minutes."]}}